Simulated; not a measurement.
{"formula": "Cs2NaPuCl6", "space_group": "I4/m", "property": "magnetic ground state among collinear orders", "method": {"name": "r²SCAN+U (U = 1 eV on Pu)", "program": "dft", "known_error": "Our tests don't give its error for the magnetic order of a compound of Np or Pu, and it can choose the wrong order, or give one to a crystal that really has none."}, "notes": ["The moments are spins alone, and a site's is that within a sphere whose radius is about 0.4 of its atom's shortest bond.", "The values with spin–orbit coupling rest on a further run, with no atom moved and the spins started along c. All the others leave it out. A small change in an actinide's spin doesn't show that the coupling matters little.", "The moments on plutonium are the spins alone, without the orbital moment, which opposes the spin and is usually as large or larger. The real moments on plutonium, and their order, may be quite different, or they may vanish. With five 5f electrons plutonium's real moment is about 1 μB at most, and with six it is zero, so a larger spin here doesn't mean a larger real moment.", "With spin–orbit coupling a gap in r²SCAN+U is usually too narrow, so it needn't be nearer the real one than the gap without."], "caution": "Some of these results are doubtful; see the notes after them.", "values": {"magnetic_order": "ferromagnetic", "kind_of_order_is_decided_in_this_method": false, "net_moment_μB_per_formula_unit": 5.0, "magnetisation_T": 0.18, "site_moments_μB": {"Pu": 4.7}, "with_spin_orbit": {"sizes_of_spin_moments_μB": {"Pu": 4.55}, "net_spin_moment_μB_per_formula_unit": 4.86}, "without_it_on_the_same_k_points": {"sizes_of_spin_moments_μB": {"Pu": 4.7}, "net_spin_moment_μB_per_formula_unit": 5.0}, "list_of_orders": [{"order": "spins opposed in all of the Pu–Pu pairs at 7.68 Å and half at 7.72 Å", "energy_meV_per_magnetic_atom": 0.0}, {"order": "parallel spins", "energy_meV_per_magnetic_atom": 0}, {"order": "spins opposed in half of the Pu–Pu pairs at 7.68 Å and half at 7.72 Å", "energy_meV_per_magnetic_atom": 0.0}, {"order": "spins opposed in none of the Pu–Pu pairs at 7.68 Å and all at 7.72 Å", "energy_meV_per_magnetic_atom": 0.1}]}, "structure": {"cell": {"a": 7.676, "c": 10.988}, "sites": [["Cs", "4d", 0, 0.5, 0.25], ["Na", "2a", 0, 0, 0], ["Pu", "2b", 0, 0, 0.5], ["Cl", "4e", 0, 0, 0.2513], ["Cl", "8h", 0.2259, 0.2779, 0]], "relaxed_in": "r²SCAN+U (U = 1 eV on Pu)", "starting_structure": "a calculated one from the Open Quantum Materials Database"}, "ground_state": {"method": "r²SCAN+U", "program": "dft", "energy_above_hull_meV_per_atom": 0}, "notes_on_the_results": {"notes": ["By their coarse meshes of k-points, the list's energies can be several meV off.", "The magnetic order is undecided, since the lowest states are too close to rank with confidence. One of them has opposed spins and no net moment, and the values are for another. The spins lie 7.7 Å or more apart and hardly couple, so they would be paramagnetic at all but the lowest temperatures.", "This is the lowest state found from four collinear starts. The list's distances and energies, per Pu, are from rougher runs with fewer k-points, on the structure relaxed from parallel spins. With the full k-points, and relaxed only where that promised a gain, the best other state lies 0.1 meV per Pu higher.", "The electrons with a U may settle in several states, and this is the lowest that a search found in this cell."]}}